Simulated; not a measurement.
{"formula": "Zr2NiIr", "space_group": "Pmn2_1", "property": "optical response and colour of a metal", "method": {"name": "r²SCAN", "program": "dft", "known_error": "In our tests on 21 metals, its reflectance near 633 nm missed the measured one by 4 percentage points in the median, but by 19 to 28 in copper, TiN and AuAl₂, and in an earlier test by 38 in VN."}, "notes": ["The spectrum is that of independent particles, without local fields or spin–orbit coupling. The free electrons' damping isn't calculated, but taken as 0.1 eV. The transitions between bands are smeared by 0.1 eV, and their lifetimes, which would smooth peaks and dips, are left out.", "A reflectance is a flat surface's at normal incidence, and the colour is that of its mirror reflection in daylight. They and ε are means over polarisations. The film is free-standing and has that mean ε, and the sunlight is AM1.5G. The sphere is far smaller than the wavelength, and a value for a range is a mean over photon energy.", "The lowest plasmon is taken as the first energy at which ε₁ rises through zero with an ε₂ under 2, or under 5 if that zero is sharp. The strongest peak of energy loss can lie far higher. Over 8 eV ε₁ often grazes zero, so the plasmon can be many eV wide, and another zero could have counted. Its energy hasn't been tested against measurement."], "caution": "The crystal's structure or ground state is in some doubt; see the notes after the results.", "values": {"unscreened_plasma_energy_of_free_electrons_eV": 3.33, "least_unscreened_plasma_energy_over_polarisations_eV": 3.18, "polarisation_of_plasmon_and_onset": "none, as they are those of the mean ε", "lowest_plasmon_eV": 15.87, "interband_onset_eV": null, "reflectance_percent": {"450 nm": 50, "550 nm": 56, "633 nm": 56, "650 nm": 56}, "permittivity_at_633_nm": {"ε1": 1.7, "ε2": 24}, "interband_ε2": {"0.5 eV": 70, "0.75 eV": 50, "1 eV": 38, "1.25 eV": 28, "1.5 eV": 28, "2 eV": 24, "3 eV": 16, "5 eV": 12}, "colour_CIELAB": {"L*": 79, "a*": -2, "b*": 5, "C*": 5}, "sunlight_absorbed_by_an_opaque_piece_percent": 42, "daylight_through_a_10_nm_film_percent": 20, "width_of_hyperbolic_range_eV": 0.0, "absorption_of_a_small_sphere_in_water_um2_per_um3": {"400 to 700 nm": 13, "700 to 1350 nm": 4.6}, "mean_interband_ε2_from_800_to_2500_nm": 40}, "structure": {"cell": {"a": 4.258, "b": 6.341, "c": 5.228}, "sites": [["Zr", "2a", 0, 0.0678, 0], ["Zr", "2a", 0, 0.575, 0.2248], ["Ni", "2a", 0, 0.6995, 0.7047], ["Ir", "2a", 0, 0.213, 0.5095]], "relaxed_in": "r²SCAN", "starting_structure": "a guess, made by putting other elements into another crystal's structure, and relaxing or resizing it with learned potentials"}, "ground_state": {"method": "r²SCAN", "program": "dft", "energy_above_hull_meV_per_atom": 0, "magnetic_order": "none"}, "notes_on_the_results": {"notes": ["The free electrons' plasma energy is 3.33 eV (3.2 along a, 3.3 along b and 3.5 along c). The mean ε₁ first rises through zero at 1.25 eV, but with an ε₂ of 29 that is too damped to count as a plasmon. The lowest zero that is sharp, or has little loss, is the plasmon at 15.87 eV.", "The mean ε₂ of the transitions between bands is already over 1 at 0.3 eV, the lowest energy that is looked at, so no onset is given. A clear window, in which it stays under 1 just above the plasmon, is looked for only where the plasmon lies under 5 eV.", "At 633 nm, by axis, ε is 4.6 + 27i along a, −1.8 + 25i along b and 2.2 + 21i along c. Depending on the polarisation, it reflects 56% along a, 58% along b and 53% along c, a contrast of 5 points.", "The absorption of a small sphere of it in water has no strong, clear peak between 0.5 and 5 eV, but rises to 44 μm² per μm³ by 5 eV. The sphere's plasmon needs ε₁ near −3.5 and a small ε₂.", "From 1.63 eV to 2.93 eV, ε₁ is negative for one polarisation and positive for another, and that is the widest of several such stretches. But to count as hyperbolic it has to be larger in size than ε₂ in both, and no such range is 0.05 eV wide. Within that stretch it comes nearest at 2.20 eV, where ε is 1.7 + 23i along a, −3.3 + 24i along b and 3.3 + 23i along c.", "The remaining notes are on the crystal's structure and ground state.", "Learned potentials relaxed some other structures of this formula and put them higher, and DFT didn't calculate them, so one may still be lower."]}, "run_times": {"this_property": ["r²SCAN single point with independent-particle optics (8 atoms, 420 k-points, 82 empty bands): 59 min on 4 vCPUs (AMD EPYC)."]}}